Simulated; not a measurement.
{"formula": "TiCu3Au4", "space_group": "Pmma", "property": "plasma frequency and Fermi velocity", "method": {"name": "r²SCAN", "program": "The DFT code and BoltzTraP2 26.3.1", "known_error": "In our tests on 28 metals, its plasma frequencies missed the measured ones by 13% in the median and were mostly too high, most of all in the magnets Fe and FeSn, at 1.7 and 2.6 times the measured."}, "notes": ["BoltzTraP2 interpolated the bands from 7127 irreducible k-points. The sums over the Fermi surface are at 300 K, without spin–orbit coupling. The plasma frequency is Drude's, unscreened. All electrons are taken to have one mean free path λ, which isn't calculated. Correlations that make electrons heavier are left out."], "values": {"plasma_frequency_eV": 3.31, "rms_fermi_velocity_1e5_m_per_s": 3.52, "resistivity_times_mean_free_path_1e-16_ohm_m2": 17.5, "lowest_plasma_frequency_eV": 2.94, "highest_plasma_frequency_eV": 3.69, "resistivity_times_mean_free_path_along_best_axis_1e-16_ohm_m2": 14.2, "resistivity_times_mean_free_path_along_worst_axis_1e-16_ohm_m2": 23.9}, "structure": {"cell": {"a": 9.08, "b": 5.726, "c": 4.638}, "sites": [["Ti", "2a", 0, 0, 0], ["Cu", "2b", 0, 0.5, 0], ["Cu", "2e", 0.25, 0, 0.383], ["Cu", "2f", 0.25, 0.5, 0.389], ["Au", "4h", 0, 0.2545, 0.5], ["Au", "4k", 0.25, 0.2541, 0.8961]], "relaxed_in": "r²SCAN", "starting_structure": "a calculated one from the Alexandria database"}, "ground_state": {"method": "r²SCAN", "program": "dft", "energy_above_hull_meV_per_atom": 55, "magnetic_order": "none"}, "notes_on_the_results": {"notes": ["The plasma frequency is 3.69 eV along c, 3.26 along a and 2.94 along b, with a root mean square of 3.31. On their own k-mesh, these sums have 0.51 states per eV and atom at the Fermi level.", "The resistivity times λ is 14.2 × 10⁻¹⁶ Ω m² along c, 16.8 along a and 23.9 along b, with a harmonic mean of 17.5."]}, "run_times": {"this_property": ["r²SCAN single point with band energies, 43 runs (16 atoms, 180 k-points): from 23 s (bands at 69 k-points) to 2.0 min (bands at 324 k-points) on 16 vCPUs (Intel Xeon), summing to 32 min.", "BoltzTraP2, band interpolation and Boltzmann transport, 5 runs (16 atoms): from 5 s (10 bands, 69 irreducible k-points) to 58 s (10 bands, 2,616 irreducible k-points) on 4 vCPUs (Intel Xeon), summing to 88 s.", "BoltzTraP2, band interpolation and Boltzmann transport (16 atoms, 10 bands, 7,127 irreducible k-points): 3.0 min on 32 vCPUs (Intel Xeon).", "Together these used 10 vCPU-hours."]}}